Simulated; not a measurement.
{"material": "monolayer SnO on Ti(10-11)", "family": "contacts to monolayer semiconductors", "design": {"channel": "SnO", "contact": "Ti", "face": "(10-11)"}, "system": "monolayer SnO on Ti(10-11)", "channel": "SnO", "contact": "Ti", "contact_structure": "hcp", "contact_face": "(10-11)", "method": "One unstrained sheet on a slab of the contact, relaxed in r²SCAN+rVV10 by our DFT code, with 0.1 eV of Gaussian smearing, from a structure that the learned potential PET-MAD had chosen and relaxed. The free sheet's HSE06 band edges, with spin–orbit shifts from r²SCAN in VASP, are placed by the electrostatic potential at the sheet's innermost atoms. The values are the cells' weighted mean.", "check_against_measurements": {"summary": "Against published spectra of 18 monolayers on clean conductors (such as those of Bruix et al.), hole barriers were 0.20 eV off (root mean square, and 0.64 at worst), and the change from one channel to another 0.13 eV off, while three monolayer transistors' electron barriers (Xing et al. and Liu et al.) were 0.16 to 0.63 eV under the calculated ones. The change from one contact to another is much less sure: in those spectra it was 0.23 eV off, no better than predicting no change (0.20), and in devices, mostly of thicker flakes that were calculated as one sheet, it was 0.34 eV off against 0.42, a gain that rests on one laboratory's series, with only 5 of 14 large calculated changes measured at half their size or more. One more measured contact gave no result, as its relaxation didn't settle. A later comparison, with one spectrum each of MoSSe, WSSe, PtTe₂, phosphorene, arsenene and PbI₂ (such as that of Sakano et al.), was worse: their hole barriers were 0.38 eV off (0.73 for phosphorene), and a change of channel 0.41 eV, against 0.73 for predicting none. Beyond those, only the dichalcogenides of Mo and W, PtSe₂, InSe and GaSe were compared. The other properties, the metallic compounds and most of the other contacts weren't.", "properties": {"electron barrier": {"bar": "missed, with an error of 0.23 eV in a change of contact in spectra, against 0.20 for predicting no change, though it met the bar in devices and, over all the spectra, for a change of channel", "least_change_taken_as_resolved": "0.45 eV"}, "hole barrier": {"bar": "missed, with an error of 0.23 eV in a change of contact in spectra, against 0.20 for predicting no change, though it met the bar in devices and, over all the spectra, for a change of channel", "least_change_taken_as_resolved": "0.45 eV"}}, "failed": {"a barrier's change between two contacts, against spectra": "an error in a change of 0.23 eV, against a bar of 0.40 and 0.20 for predicting no change, though it beat that against devices"}}, "limits": "This is an ideal, clean and static contact to an undoped sheet, unlike a metal that is evaporated straight onto one. The free sheet's edges are moved rigidly, which leaves out the contact's screening of the gap and the mixing of their states. Barriers read from transistors can be far lower. Only pure Fe, Co and Ni have spin, and no charge density wave is looked for, though a contact's free top layer can relax into one. The sheet can shift one thin slab's work function by up to about 0.3 eV.", "caution": "Some of these results are doubtful; see the notes after them.", "definitions": "The electron barrier is the sheet's conduction edge less the Fermi level, and the hole barrier the Fermi level less its valence edge. The spacing is between the two facing planes of atoms. The work of separation parts the two without letting either relax.", "free_sheet": {"structure": "litharge type", "lattice_A": [3.755, 3.755], "ionisation_energy_eV": 6.131, "electron_affinity_eV": 2.143}, "values": {"electron_barrier_eV": 1.664, "hole_barrier_eV": 2.324, "work_function_of_slab_underside_eV": 4.143, "vacuum_level_change_on_adding_sheet_eV": -0.234, "rigid_work_of_separation_J_per_m2": 1.78, "spacing_between_outer_planes_A": 2.386}, "cells": [{"contact_thickness": "8 planes", "contact_strains": [0.0067, -0.0107], "area_A2": 169.19, "weight": 0.5, "values": {"electron_barrier_eV": 1.666, "hole_barrier_eV": 2.322, "work_function_of_slab_underside_eV": 4.152, "vacuum_level_change_on_adding_sheet_eV": -0.24, "rigid_work_of_separation_J_per_m2": 1.78, "spacing_between_outer_planes_A": 2.386}, "largest_force_eV_per_A": 0.031, "structure_from_learned_potential": {"cell_A": [[7.51, 7.51, 0.0], [-15.019, 7.51, 0.0], [0.0, 0.0, 25.639]], "symbols": ["Sn", "Sn", "O", "O", "Sn", "Sn", "O", "O", "Sn", "Sn", "O", "O", "Sn", "Sn", "O", "O", "Sn", "Sn", "O", "O", "Sn", "Sn", "O", "O", "Sn", "Sn", "O", "O", "Sn", "Sn", "O", "O", "Sn", "Sn", "O", "O", "Sn", "Sn", "O", "O", "Sn", "Sn", "O", "O", "Sn", "Sn", "O", "O", "Ti", "Ti", "Ti", "Ti", "Ti", "Ti", "Ti", "Ti", "Ti", "Ti", "Ti", "Ti", "Ti", "Ti", "Ti", "Ti", "Ti", "Ti", "Ti", "Ti", "Ti", "Ti", "Ti", "Ti", "Ti", "Ti", "Ti", "Ti", "Ti", "Ti", "Ti", "Ti", "Ti", "Ti", "Ti", "Ti", "Ti", "Ti", "Ti", "Ti", "Ti", "Ti", "Ti", "Ti", "Ti", "Ti", "Ti", "Ti", "Ti", "Ti", "Ti", "Ti", "Ti", "Ti", "Ti", "Ti", "Ti", "Ti", "Ti", "Ti", "Ti", "Ti", "Ti", "Ti", "Ti", "Ti", "Ti", "Ti", "Ti", "Ti", "Ti", "Ti", "Ti", "Ti", "Ti", "Ti", "Ti", "Ti", "Ti", "Ti", "Ti", "Ti", "Ti", "Ti", "Ti", "Ti", "Ti", "Ti"], "positions_A": [[-12.739, 14.508, 18.475], [-10.911, 16.472, 16.194], [-12.644, 16.493, 17.464], [-10.903, 14.473, 17.276], [-8.914, 10.777, 18.589], [-7.152, 12.723, 16.155], [-9.034, 12.592, 17.348], [-6.998, 10.904, 17.445], [-9.097, 14.511, 18.555], [-7.247, 16.421, 16.239], [-9.106, 16.434, 17.446], [-7.246, 14.541, 17.411], [-8.997, 18.352, 18.601], [-7.079, 20.116, 16.138], [-8.887, 20.252, 17.438], [-7.185, 18.241, 17.358], [-5.027, 11.022, 18.44], [-3.229, 12.976, 15.969], [-5.203, 12.857, 17.144], [-3.228, 10.973, 17.144], [-5.256, 14.573, 18.509], [-3.301, 16.384, 16.196], [-5.302, 16.389, 17.287], [-3.274, 14.682, 17.507], [-5.263, 18.204, 18.55], [-3.346, 20.034, 16.223], [-5.245, 20.036, 17.373], [-3.336, 18.184, 17.448], [-1.264, 7.207, 18.441], [0.657, 9.049, 15.968], [-1.334, 9.034, 17.194], [0.548, 7.051, 17.122], [-1.379, 10.918, 18.376], [0.557, 12.824, 16.213], [-1.312, 12.868, 17.284], [0.559, 10.954, 17.288], [-1.341, 14.633, 18.587], [0.581, 16.523, 16.307], [-1.331, 16.473, 17.371], [0.602, 14.708, 17.481], [2.335, 10.898, 18.593], [4.242, 12.8, 16.317], [2.42, 12.833, 17.498], [4.192, 10.91, 17.408], [2.456, 14.708, 18.639], [4.27, 16.532, 16.124], [2.456, 16.571, 17.403], [4.297, 14.678, 17.389], [2.703, 4.843, 13.808], [0.061, -0.024, 13.807], [0.677, 6.949, 13.844], [-1.926, 2.003, 13.792], [-1.319, 8.919, 13.82], [-4.032, 4.101, 13.832], [-3.366, 10.971, 13.835], [-6.121, 6.183, 13.737], [-5.339, 12.97, 13.843], [-8.201, 8.274, 13.834], [-10.302, 10.375, 13.789], [4.723, 6.746, 13.666], [1.957, 1.994, 13.669], [2.729, 8.862, 13.626], [-0.028, 4.114, 13.502], [0.659, 10.892, 13.62], [-2.111, 6.084, 13.672], [-8.912, 5.448, 13.623], [-4.111, 8.178, 13.5], [-10.94, 7.512, 13.634], [-6.196, 10.181, 13.671], [-8.177, 12.257, 13.519], [4.622, 4.622, 11.689], [-13.128, 7.353, 11.689], [2.574, 6.671, 11.689], [-0.156, 1.892, 11.689], [0.526, 8.719, 11.689], [-2.204, 3.94, 11.689], [-1.522, 10.767, 11.689], [-4.253, 5.988, 11.689], [-3.57, 12.815, 11.689], [-6.301, 8.036, 11.689], [-8.349, 10.084, 11.689], [6.645, 6.645, 11.404], [-11.106, 9.375, 11.404], [4.596, 8.693, 11.404], [1.866, 3.914, 11.404], [-4.961, 3.231, 11.404], [-0.182, 5.962, 11.404], [-7.01, 5.279, 11.404], [-2.231, 8.01, 11.404], [-9.058, 7.327, 11.404], [-4.279, 10.058, 11.404], [-6.327, 12.106, 11.404], [-8.505, 11.976, 9.425], [-11.236, 7.197, 9.425], [4.466, 6.514, 9.425], [1.735, 1.735, 9.425], [2.418, 8.562, 9.425], [-0.313, 3.783, 9.425], [0.37, 10.61, 9.425], [-2.361, 5.832, 9.425], [-9.188, 5.149, 9.425], [-4.409, 7.88, 9.425], [-6.457, 9.928, 9.425], [-6.483, 13.998, 9.049], [-9.214, 9.219, 9.049], [-1.022, 1.026, 9.049], [3.757, 3.757, 9.049], [-3.07, 3.075, 9.049], [1.709, 5.805, 9.049], [-5.118, 5.123, 9.049], [-0.339, 7.854, 9.049], [-7.166, 7.171, 9.049], [-2.387, 9.902, 9.049], [-4.435, 11.95, 9.049], [-6.614, 11.819, 7.315], [-9.344, 7.04, 7.315], [6.358, 6.358, 7.315], [-11.392, 9.089, 7.315], [4.31, 8.406, 7.315], [1.579, 3.627, 7.315], [-5.248, 2.944, 7.315], [-0.469, 5.675, 7.315], [-7.296, 4.992, 7.315], [-2.517, 7.723, 7.315], [-4.566, 9.771, 7.315], [-12.101, 6.332, 7.0], [-7.322, 9.062, 7.0], [0.87, 0.87, 7.0], [-9.37, 11.111, 7.0], [-1.178, 2.918, 7.0], [3.601, 5.649, 7.0], [-3.226, 4.966, 7.0], [1.553, 7.697, 7.0], [-5.274, 7.014, 7.0], [-0.495, 9.745, 7.0], [-2.543, 11.793, 7.0]]}, "structure_after_dft": {"cell_A": [[7.51, 7.51, 0.0], [-15.019, 7.51, 0.0], [0.0, 0.0, 25.639]], "symbols": ["Sn", "Sn", "O", "O", "Sn", "Sn", "O", "O", "Sn", "Sn", "O", "O", "Sn", "Sn", "O", "O", "Sn", "Sn", "O", "O", "Sn", "Sn", "O", "O", "Sn", "Sn", "O", "O", "Sn", "Sn", "O", "O", "Sn", "Sn", "O", "O", "Sn", "Sn", "O", "O", "Sn", "Sn", "O", "O", "Sn", "Sn", "O", "O", "Ti", "Ti", "Ti", "Ti", "Ti", "Ti", "Ti", "Ti", "Ti", "Ti", "Ti", "Ti", "Ti", "Ti", "Ti", "Ti", "Ti", "Ti", "Ti", "Ti", "Ti", "Ti", "Ti", "Ti", "Ti", "Ti", "Ti", "Ti", "Ti", "Ti", "Ti", "Ti", "Ti", "Ti", "Ti", "Ti", "Ti", "Ti", "Ti", "Ti", "Ti", "Ti", "Ti", "Ti", "Ti", "Ti", "Ti", "Ti", "Ti", "Ti", "Ti", "Ti", "Ti", "Ti", "Ti", "Ti", "Ti", "Ti", "Ti", "Ti", "Ti", "Ti", "Ti", "Ti", "Ti", "Ti", "Ti", "Ti", "Ti", "Ti", "Ti", "Ti", "Ti", "Ti", "Ti", "Ti", "Ti", "Ti", "Ti", "Ti", "Ti", "Ti", "Ti", "Ti", "Ti", "Ti", "Ti", "Ti"], "positions_A": [[-12.852, 14.401, 18.501], [-11.017, 16.34, 16.2], [-12.842, 16.346, 17.381], [-10.991, 14.421, 17.317], [-9.087, 10.654, 18.606], [-7.293, 12.571, 16.182], [-9.136, 12.537, 17.411], [-7.199, 10.704, 17.434], [-9.166, 14.453, 18.565], [-7.308, 16.356, 16.23], [-9.199, 16.361, 17.416], [-7.314, 14.472, 17.408], [-9.13, 18.216, 18.608], [-7.216, 20.004, 16.177], [-9.061, 20.106, 17.433], [-7.252, 18.146, 17.412], [-5.266, 10.808, 18.524], [-3.417, 12.673, 16.113], [-5.394, 12.634, 17.276], [-3.396, 10.797, 17.326], [-5.388, 14.446, 18.511], [-3.449, 16.274, 16.203], [-5.35, 16.306, 17.324], [-3.449, 14.432, 17.379], [-5.334, 18.136, 18.561], [-3.425, 19.99, 16.224], [-5.334, 19.985, 17.394], [-3.427, 18.116, 17.41], [-1.46, 7.024, 18.515], [0.409, 8.874, 16.107], [-1.495, 8.894, 17.313], [0.362, 6.911, 17.257], [-1.506, 10.771, 18.452], [0.4, 12.676, 16.204], [-1.486, 12.671, 17.27], [0.401, 10.783, 17.271], [-1.551, 14.44, 18.586], [0.371, 16.344, 16.332], [-1.555, 16.292, 17.448], [0.399, 14.53, 17.528], [2.171, 10.734, 18.586], [4.075, 12.655, 16.333], [2.241, 12.684, 17.52], [4.023, 10.75, 17.449], [2.271, 14.551, 18.652], [4.098, 16.38, 16.167], [2.261, 16.414, 17.399], [4.142, 14.533, 17.405], [2.764, 4.858, 13.794], [0.08, 0.033, 13.795], [0.756, 6.953, 13.839], [-1.922, 2.11, 13.847], [-1.278, 8.962, 13.808], [-4.037, 4.135, 13.812], [-3.328, 11.01, 13.808], [-6.051, 6.241, 13.825], [-5.339, 13.043, 13.837], [-8.157, 8.254, 13.812], [-10.183, 10.367, 13.847], [4.788, 6.848, 13.579], [2.065, 2.058, 13.582], [2.824, 8.858, 13.555], [0.006, 4.192, 13.515], [0.668, 10.982, 13.573], [-2.032, 6.17, 13.587], [-8.817, 5.447, 13.576], [-4.039, 8.248, 13.499], [-10.943, 7.602, 13.555], [-6.119, 10.257, 13.585], [-8.1, 12.292, 13.521], [4.622, 4.622, 11.686], [-13.128, 7.353, 11.686], [2.574, 6.671, 11.686], [-0.156, 1.892, 11.686], [0.526, 8.719, 11.686], [-2.204, 3.94, 11.686], [-1.522, 10.767, 11.686], [-4.253, 5.988, 11.686], [-3.57, 12.815, 11.686], [-6.301, 8.036, 11.686], [-8.349, 10.084, 11.686], [6.645, 6.645, 11.378], [-11.106, 9.375, 11.378], [4.596, 8.693, 11.378], [1.866, 3.914, 11.378], [-4.961, 3.231, 11.378], [-0.182, 5.962, 11.378], [-7.01, 5.279, 11.378], [-2.231, 8.01, 11.378], [-9.058, 7.327, 11.378], [-4.279, 10.058, 11.378], [-6.327, 12.106, 11.378], [-8.505, 11.976, 9.434], [-11.236, 7.197, 9.434], [4.466, 6.514, 9.434], [1.735, 1.735, 9.434], [2.418, 8.562, 9.434], [-0.313, 3.783, 9.434], [0.37, 10.61, 9.434], [-2.361, 5.832, 9.434], [-9.188, 5.149, 9.434], [-4.409, 7.88, 9.434], [-6.457, 9.928, 9.434], [-6.483, 13.998, 9.113], [-9.214, 9.219, 9.113], [-1.022, 1.026, 9.113], [3.757, 3.757, 9.113], [-3.07, 3.075, 9.113], [1.709, 5.805, 9.113], [-5.118, 5.123, 9.113], [-0.339, 7.854, 9.113], [-7.166, 7.171, 9.113], [-2.387, 9.902, 9.113], [-4.435, 11.95, 9.113], [-6.614, 11.819, 7.327], [-9.344, 7.04, 7.327], [6.358, 6.358, 7.327], [-11.392, 9.089, 7.327], [4.31, 8.406, 7.327], [1.579, 3.627, 7.327], [-5.248, 2.944, 7.327], [-0.469, 5.675, 7.327], [-7.296, 4.992, 7.327], [-2.517, 7.723, 7.327], [-4.566, 9.771, 7.327], [-12.101, 6.332, 6.989], [-7.322, 9.062, 6.989], [0.87, 0.87, 6.989], [-9.37, 11.111, 6.989], [-1.178, 2.918, 6.989], [3.601, 5.649, 6.989], [-3.226, 4.966, 6.989], [1.553, 7.697, 6.989], [-5.274, 7.014, 6.989], [-0.495, 9.745, 6.989], [-2.543, 11.793, 6.989]]}}, {"contact_thickness": "10 planes", "contact_strains": [0.0067, -0.0107], "area_A2": 169.19, "weight": 0.5, "values": {"electron_barrier_eV": 1.662, "hole_barrier_eV": 2.326, "work_function_of_slab_underside_eV": 4.133, "vacuum_level_change_on_adding_sheet_eV": -0.228, "rigid_work_of_separation_J_per_m2": 1.78, "spacing_between_outer_planes_A": 2.386}, "largest_force_eV_per_A": 0.027, "structure_from_learned_potential": {"cell_A": [[7.51, 7.51, 0.0], [-15.019, 7.51, 0.0], [0.0, 0.0, 27.878]], "symbols": ["Sn", "Sn", "O", "O", "Sn", "Sn", "O", "O", "Sn", "Sn", "O", "O", "Sn", "Sn", "O", "O", "Sn", "Sn", "O", "O", "Sn", "Sn", "O", "O", "Sn", "Sn", "O", "O", "Sn", "Sn", "O", "O", "Sn", "Sn", "O", "O", "Sn", "Sn", "O", "O", "Sn", "Sn", "O", "O", "Sn", "Sn", "O", "O", "Ti", "Ti", "Ti", "Ti", "Ti", "Ti", "Ti", "Ti", "Ti", "Ti", "Ti", "Ti", "Ti", "Ti", "Ti", "Ti", "Ti", "Ti", "Ti", "Ti", "Ti", "Ti", "Ti", "Ti", "Ti", "Ti", "Ti", "Ti", "Ti", "Ti", "Ti", "Ti", "Ti", "Ti", "Ti", "Ti", "Ti", "Ti", "Ti", "Ti", "Ti", "Ti", "Ti", "Ti", "Ti", "Ti", "Ti", "Ti", "Ti", "Ti", "Ti", "Ti", "Ti", "Ti", "Ti", "Ti", "Ti", "Ti", "Ti", "Ti", "Ti", "Ti", "Ti", "Ti", "Ti", "Ti", "Ti", "Ti", "Ti", "Ti", "Ti", "Ti", "Ti", "Ti", "Ti", "Ti", "Ti", "Ti", "Ti", "Ti", "Ti", "Ti", "Ti", "Ti", "Ti", "Ti", "Ti", "Ti", "Ti", "Ti", "Ti", "Ti", "Ti", "Ti", "Ti", "Ti", "Ti", "Ti", "Ti", "Ti", "Ti", "Ti", "Ti", "Ti", "Ti", "Ti", "Ti", "Ti", "Ti", "Ti"], "positions_A": [[-12.699, 18.45, 20.831], [-10.796, 20.36, 18.555], [-12.624, 20.39, 19.718], [-10.851, 18.462, 19.632], [-9.128, 14.52, 20.795], [-7.302, 16.439, 18.469], [-9.148, 16.452, 19.698], [-7.294, 14.548, 19.626], [-9.034, 18.383, 20.84], [-7.094, 20.142, 18.397], [-8.906, 20.297, 19.689], [-7.226, 18.258, 19.593], [-8.789, 22.271, 20.68], [-6.838, 24.076, 18.206], [-8.849, 24.074, 19.39], [-6.961, 22.1, 19.373], [-5.31, 14.567, 20.725], [-3.351, 16.386, 18.434], [-5.349, 16.394, 19.507], [-3.328, 14.664, 19.721], [-5.307, 18.198, 20.795], [-3.395, 20.047, 18.48], [-5.282, 20.05, 19.657], [-3.387, 18.191, 19.687], [-5.246, 22.042, 20.743], [-3.43, 24.002, 18.438], [-5.139, 24.029, 19.739], [-3.426, 21.992, 19.527], [-1.392, 10.913, 20.61], [0.523, 12.841, 18.448], [-1.353, 12.854, 19.516], [0.554, 10.975, 19.526], [-1.402, 14.623, 20.828], [0.508, 16.522, 18.553], [-1.401, 16.47, 19.625], [0.536, 14.713, 19.739], [-1.462, 18.288, 20.837], [0.304, 20.222, 18.387], [-1.57, 20.103, 19.597], [0.448, 18.4, 19.69], [2.41, 14.735, 20.878], [4.233, 16.548, 18.359], [2.395, 16.574, 19.62], [4.273, 14.725, 19.645], [2.424, 18.522, 20.682], [4.247, 20.463, 18.206], [2.252, 20.344, 19.376], [4.242, 18.469, 19.414], [2.699, 4.824, 16.048], [0.043, -0.032, 16.046], [0.674, 6.938, 16.081], [-1.931, 1.988, 16.036], [-1.328, 8.918, 16.071], [-4.031, 4.086, 16.075], [-3.386, 10.973, 16.057], [-6.121, 6.167, 15.975], [-5.366, 12.961, 16.087], [-8.203, 8.245, 16.07], [-10.298, 10.344, 16.023], [4.71, 6.738, 15.915], [1.952, 1.985, 15.913], [2.725, 8.858, 15.88], [-0.036, 4.111, 15.759], [0.66, 10.887, 15.863], [-2.119, 6.088, 15.915], [-8.913, 5.434, 15.871], [-4.113, 8.177, 15.736], [-10.949, 7.491, 15.878], [-6.217, 10.17, 15.914], [-8.188, 12.251, 15.754], [4.622, 4.622, 13.922], [-13.128, 7.353, 13.922], [2.574, 6.671, 13.922], [-0.156, 1.892, 13.922], [0.526, 8.719, 13.922], [-2.204, 3.94, 13.922], [-1.522, 10.767, 13.922], [-4.253, 5.988, 13.922], [-3.57, 12.815, 13.922], [-6.301, 8.036, 13.922], [-8.349, 10.084, 13.922], [6.645, 6.645, 13.627], [-11.106, 9.375, 13.627], [4.596, 8.693, 13.627], [1.866, 3.914, 13.627], [-4.961, 3.231, 13.627], [-0.182, 5.962, 13.627], [-7.01, 5.279, 13.627], [-2.231, 8.01, 13.627], [-9.058, 7.327, 13.627], [-4.279, 10.058, 13.627], [-6.327, 12.106, 13.627], [-8.505, 11.976, 11.684], [-11.236, 7.197, 11.684], [4.466, 6.514, 11.684], [1.735, 1.735, 11.684], [2.418, 8.562, 11.684], [-0.313, 3.783, 11.684], [0.37, 10.61, 11.684], [-2.361, 5.832, 11.684], [-9.188, 5.149, 11.684], [-4.409, 7.88, 11.684], [-6.457, 9.928, 11.684], [-6.483, 13.998, 11.342], [-9.214, 9.219, 11.342], [-1.022, 1.026, 11.342], [3.757, 3.757, 11.342], [-3.07, 3.075, 11.342], [1.709, 5.805, 11.342], [-5.118, 5.123, 11.342], [-0.339, 7.854, 11.342], [-7.166, 7.171, 11.342], [-2.387, 9.902, 11.342], [-4.435, 11.95, 11.342], [-6.614, 11.819, 9.44], [-9.344, 7.04, 9.44], [6.358, 6.358, 9.44], [-11.392, 9.089, 9.44], [4.31, 8.406, 9.44], [1.579, 3.627, 9.44], [-5.248, 2.944, 9.44], [-0.469, 5.675, 9.44], [-7.296, 4.992, 9.44], [-2.517, 7.723, 9.44], [-4.566, 9.771, 9.44], [-12.101, 6.332, 9.04], [-7.322, 9.062, 9.04], [0.87, 0.87, 9.04], [-9.37, 11.111, 9.04], [-1.178, 2.918, 9.04], [3.601, 5.649, 9.04], [-3.226, 4.966, 9.04], [1.553, 7.697, 9.04], [-5.274, 7.014, 9.04], [-0.495, 9.745, 9.04], [-2.543, 11.793, 9.04], [-4.722, 11.663, 7.322], [-7.453, 6.884, 7.322], [-6.77, 13.711, 7.322], [-9.501, 8.932, 7.322], [-1.308, 0.74, 7.322], [3.471, 3.471, 7.322], [-3.356, 2.788, 7.322], [1.422, 5.519, 7.322], [-5.405, 4.836, 7.322], [-0.626, 7.567, 7.322], [-2.674, 9.615, 7.322], [-10.21, 6.175, 7.0], [-5.431, 8.906, 7.0], [-12.258, 8.223, 7.0], [-7.479, 10.954, 7.0], [0.714, 2.762, 7.0], [5.493, 5.493, 7.0], [-1.334, 4.81, 7.0], [3.444, 7.541, 7.0], [-3.382, 6.858, 7.0], [1.396, 9.589, 7.0], [-8.162, 4.127, 7.0]]}, "structure_after_dft": {"cell_A": [[7.51, 7.51, 0.0], [-15.019, 7.51, 0.0], [0.0, 0.0, 27.878]], "symbols": ["Sn", "Sn", "O", "O", "Sn", "Sn", "O", "O", "Sn", "Sn", "O", "O", "Sn", "Sn", "O", "O", "Sn", "Sn", "O", "O", "Sn", "Sn", "O", "O", "Sn", "Sn", "O", "O", "Sn", "Sn", "O", "O", "Sn", "Sn", "O", "O", "Sn", "Sn", "O", "O", "Sn", "Sn", "O", "O", "Sn", "Sn", "O", "O", "Ti", "Ti", "Ti", "Ti", "Ti", "Ti", "Ti", "Ti", "Ti", "Ti", "Ti", "Ti", "Ti", "Ti", "Ti", "Ti", "Ti", "Ti", "Ti", "Ti", "Ti", "Ti", "Ti", "Ti", "Ti", "Ti", "Ti", "Ti", "Ti", "Ti", "Ti", "Ti", "Ti", "Ti", "Ti", "Ti", "Ti", "Ti", "Ti", "Ti", "Ti", "Ti", "Ti", "Ti", "Ti", "Ti", "Ti", "Ti", "Ti", "Ti", "Ti", "Ti", "Ti", "Ti", "Ti", "Ti", "Ti", "Ti", "Ti", "Ti", "Ti", "Ti", "Ti", "Ti", "Ti", "Ti", "Ti", "Ti", "Ti", "Ti", "Ti", "Ti", "Ti", "Ti", "Ti", "Ti", "Ti", "Ti", "Ti", "Ti", "Ti", "Ti", "Ti", "Ti", "Ti", "Ti", "Ti", "Ti", "Ti", "Ti", "Ti", "Ti", "Ti", "Ti", "Ti", "Ti", "Ti", "Ti", "Ti", "Ti", "Ti", "Ti", "Ti", "Ti", "Ti", "Ti", "Ti", "Ti", "Ti", "Ti"], "positions_A": [[-12.892, 18.226, 20.831], [-10.988, 20.142, 18.575], [-12.836, 20.174, 19.76], [-11.04, 18.253, 19.698], [-9.206, 14.434, 20.808], [-7.348, 16.334, 18.474], [-9.249, 16.344, 19.66], [-7.356, 14.46, 19.65], [-9.17, 18.199, 20.85], [-7.25, 19.985, 18.421], [-9.092, 20.086, 19.669], [-7.291, 18.119, 19.655], [-9.013, 22.016, 20.762], [-7.143, 23.866, 18.362], [-9.054, 23.885, 19.56], [-7.184, 21.915, 19.51], [-5.428, 14.425, 20.754], [-3.486, 16.255, 18.448], [-5.384, 16.283, 19.564], [-3.487, 14.406, 19.622], [-5.376, 18.112, 20.807], [-3.466, 19.969, 18.476], [-5.378, 19.964, 19.645], [-3.469, 18.1, 19.659], [-5.378, 21.891, 20.752], [-3.549, 23.829, 18.442], [-5.365, 23.837, 19.63], [-3.521, 21.905, 19.559], [-1.548, 10.746, 20.697], [0.359, 12.655, 18.446], [-1.518, 12.651, 19.519], [0.356, 10.751, 19.511], [-1.591, 14.423, 20.834], [0.332, 16.326, 18.58], [-1.602, 16.275, 19.692], [0.355, 14.523, 19.779], [-1.616, 18.145, 20.852], [0.179, 20.062, 18.421], [-1.661, 20.026, 19.656], [0.273, 18.187, 19.68], [2.229, 14.53, 20.897], [4.06, 16.352, 18.405], [2.23, 16.394, 19.643], [4.098, 14.499, 19.65], [2.206, 18.297, 20.766], [4.06, 20.159, 18.362], [2.07, 20.124, 19.52], [4.078, 18.291, 19.565], [2.755, 4.849, 16.035], [0.068, 0.029, 16.034], [0.755, 6.949, 16.084], [-1.93, 2.106, 16.1], [-1.284, 8.955, 16.05], [-4.045, 4.127, 16.05], [-3.332, 11.006, 16.048], [-6.056, 6.234, 16.081], [-5.342, 13.044, 16.08], [-8.165, 8.245, 16.052], [-10.186, 10.363, 16.101], [4.79, 6.848, 15.813], [2.068, 2.06, 15.814], [2.832, 8.856, 15.789], [0.004, 4.197, 15.75], [0.668, 10.986, 15.806], [-2.028, 6.176, 15.818], [-8.812, 5.445, 15.809], [-4.035, 8.255, 15.73], [-10.945, 7.615, 15.788], [-6.113, 10.262, 15.819], [-8.094, 12.295, 15.752], [4.622, 4.622, 13.934], [-13.128, 7.353, 13.934], [2.574, 6.671, 13.934], [-0.156, 1.892, 13.934], [0.526, 8.719, 13.934], [-2.204, 3.94, 13.934], [-1.522, 10.767, 13.934], [-4.253, 5.988, 13.934], [-3.57, 12.815, 13.934], [-6.301, 8.036, 13.934], [-8.349, 10.084, 13.934], [6.645, 6.645, 13.599], [-11.106, 9.375, 13.599], [4.596, 8.693, 13.599], [1.866, 3.914, 13.599], [-4.961, 3.231, 13.599], [-0.182, 5.962, 13.599], [-7.01, 5.279, 13.599], [-2.231, 8.01, 13.599], [-9.058, 7.327, 13.599], [-4.279, 10.058, 13.599], [-6.327, 12.106, 13.599], [-8.505, 11.976, 11.689], [-11.236, 7.197, 11.689], [4.466, 6.514, 11.689], [1.735, 1.735, 11.689], [2.418, 8.562, 11.689], [-0.313, 3.783, 11.689], [0.37, 10.61, 11.689], [-2.361, 5.832, 11.689], [-9.188, 5.149, 11.689], [-4.409, 7.88, 11.689], [-6.457, 9.928, 11.689], [-6.483, 13.998, 11.365], [-9.214, 9.219, 11.365], [-1.022, 1.026, 11.365], [3.757, 3.757, 11.365], [-3.07, 3.075, 11.365], [1.709, 5.805, 11.365], [-5.118, 5.123, 11.365], [-0.339, 7.854, 11.365], [-7.166, 7.171, 11.365], [-2.387, 9.902, 11.365], [-4.435, 11.95, 11.365], [-6.614, 11.819, 9.461], [-9.344, 7.04, 9.461], [6.358, 6.358, 9.461], [-11.392, 9.089, 9.461], [4.31, 8.406, 9.461], [1.579, 3.627, 9.461], [-5.248, 2.944, 9.461], [-0.469, 5.675, 9.461], [-7.296, 4.992, 9.461], [-2.517, 7.723, 9.461], [-4.566, 9.771, 9.461], [-12.101, 6.332, 9.119], [-7.322, 9.062, 9.119], [0.87, 0.87, 9.119], [-9.37, 11.111, 9.119], [-1.178, 2.918, 9.119], [3.601, 5.649, 9.119], [-3.226, 4.966, 9.119], [1.553, 7.697, 9.119], [-5.274, 7.014, 9.119], [-0.495, 9.745, 9.119], [-2.543, 11.793, 9.119], [-4.722, 11.663, 7.341], [-7.453, 6.884, 7.341], [-6.77, 13.711, 7.341], [-9.501, 8.932, 7.341], [-1.308, 0.74, 7.341], [3.471, 3.471, 7.341], [-3.356, 2.788, 7.341], [1.422, 5.519, 7.341], [-5.405, 4.836, 7.341], [-0.626, 7.567, 7.341], [-2.674, 9.615, 7.341], [-10.21, 6.175, 6.998], [-5.431, 8.906, 6.998], [-12.258, 8.223, 6.998], [-7.479, 10.954, 6.998], [0.714, 2.762, 6.998], [5.493, 5.493, 6.998], [-1.334, 4.81, 6.998], [3.444, 7.541, 6.998], [-3.382, 6.858, 6.998], [1.396, 9.589, 6.998], [-8.162, 4.127, 6.998]]}}], "notes_on_the_results": {"notes": ["the sheet is chemically bound, by over 1 J/m², so mixed states may lie in its gap, and the barriers only say where the free sheet's edges would lie"]}, "run_times": ["starting structure from the learned potential PET-MAD, 2 runs (136 to 158 atoms): 121 to 139 s each on 16 vCPUs (AMD EPYC).", "r²SCAN+rVV10 relaxation in our DFT code, 2 runs (136 to 158 atoms): 1,945 to 3,951 s each on 60 vCPUs (AMD EPYC, Intel Xeon).", "r²SCAN+rVV10 single point in our DFT code, 2 runs (136 to 158 atoms): 444 to 473 s each on 60 vCPUs (AMD EPYC, Intel Xeon).", "r²SCAN+rVV10 single points on the whole and its two parts in our DFT code, 2 runs (136 to 158 atoms): 582 to 675 s each on 60 vCPUs (AMD EPYC, Intel Xeon)."]}